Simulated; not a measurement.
{"formula": "BaAu3As", "space_group": "I4mm", "property": "optical response and colour of a metal", "method": {"name": "r²SCAN", "program": "dft", "known_error": "In our tests on 21 metals, its reflectance near 633 nm missed the measured one by 4 percentage points in the median, but by 19 to 28 in copper, TiN and AuAl₂, and in an earlier test by 38 in VN."}, "notes": ["The spectrum is that of independent particles, without local fields or spin–orbit coupling. The free electrons' damping isn't calculated, but taken as 0.1 eV. The transitions between bands are smeared by 0.1 eV, and their lifetimes, which would smooth peaks and dips, are left out.", "A reflectance is a flat surface's at normal incidence, and the colour is that of its mirror reflection in daylight. They and ε are means over polarisations. The film is free-standing and has that mean ε, and the sunlight is AM1.5G. The sphere is far smaller than the wavelength, and a value for a range is a mean over photon energy. The dip is the lowest clear local minimum from 390 to 750 nm, and its place is only rough.", "r²SCAN puts the filled d bands of Au too high, so any transitions from them begin too low, in a true metal by some tenths of an eV.", "The lowest plasmon is taken as the first energy at which ε₁ rises through zero with an ε₂ under 2, or under 5 if that zero is sharp. The strongest peak of energy loss can lie far higher. Over 8 eV ε₁ often grazes zero, so the plasmon can be many eV wide, and another zero could have counted. Its energy hasn't been tested against measurement."], "structure": {"cell": {"a": 4.72, "c": 10.591}, "sites": [["Ba", "2a", 0, 0, 0], ["Au", "2a", 0, 0, 0.3914], ["Au", "4b", 0, 0.5, 0.2437], ["As", "2a", 0, 0, 0.6352]], "relaxed_in": "r²SCAN", "starting_structure": "a calculated one from the Alexandria database"}, "values": {"unscreened_plasma_energy_of_free_electrons_eV": 3.62, "least_unscreened_plasma_energy_over_polarisations_eV": 3.06, "polarisation_of_plasmon_and_onset": "along c", "lowest_plasmon_eV": 12.02, "interband_onset_eV": null, "reflectance_percent": {"450 nm": 50, "550 nm": 50, "633 nm": 48, "650 nm": 49}, "permittivity_at_633_nm": {"ε1": 2.4, "ε2": 17}, "dip_in_reflectance": {"wavelength_nm": 600, "reflectance_percent": 45}, "interband_ε2": {"0.5 eV": 23, "0.75 eV": 12, "1 eV": 12, "1.25 eV": 19, "1.5 eV": 21, "2 eV": 16, "3 eV": 13, "5 eV": 5.0}, "colour_CIELAB": {"L*": 76, "a*": -4, "b*": -1, "C*": 4}, "sunlight_absorbed_by_an_opaque_piece_percent": 48, "daylight_through_a_10_nm_film_percent": 25, "width_of_hyperbolic_range_eV": 0.09, "absorption_of_a_small_sphere_in_water_um2_per_um3": {"400 to 700 nm": 18, "700 to 1350 nm": 5.6}, "mean_interband_ε2_from_800_to_2500_nm": 16}, "ground_state": {"method": "r²SCAN", "program": "dft", "energy_above_hull_meV_per_atom": 62, "magnetic_order": "none"}, "notes_on_the_results": {"notes": ["The free electrons' plasma energy is 3.62 eV (3.1 across c and 4.5 along c). The plasmon is given for light polarised along c, where the crystal conducts best. That polarisation's ε₁ first rises through zero at 1.79 eV, but with an ε₂ of 11 that is too damped to count as a plasmon. The lowest zero that is sharp, or has little loss, is the plasmon at 12.02 eV.", "Up to 8 eV, the mean ε₂ of the transitions between bands has local peaks of 23 at 0.5 eV, 21 at 1.6 eV and 19 at 2.3 eV. For light polarised along c, the ε₂ of the transitions between bands is already over 1 at 0.3 eV, the lowest energy that is looked at, so no onset is given. A clear window, in which it stays under 1 just above the plasmon, is looked for only where the plasmon lies under 5 eV.", "At 633 nm, by axis, ε is 2.8 + 20i across c and 1.5 + 10i along c. Depending on the polarisation, it reflects 52% across c and 40% along c, a contrast of 11 points by the unrounded values.", "The absorption of a small sphere of it in water has no strong, clear peak between 0.5 and 5 eV, but rises to 62 μm² per μm³ by 5 eV. The sphere's plasmon needs ε₁ near −3.5 and a small ε₂.", "From 0.76 eV to 0.85 eV the crystal is hyperbolic: ε₁ is negative for one polarisation and positive for another, and in both larger in size than ε₂. The loss matters least at 0.78 eV, where ε is 10 + 8.8i across c and −29 + 26i along c. Its lower end is set by the positive ε₁, and just beyond it ε is 8.6 + 9.1i across c. Its upper end is set by the negative ε₁, and just beyond it ε is −22 + 23i along c."]}, "run_times": {"this_property": ["r²SCAN single point with independent-particle optics (5 atoms, 512 k-points, 82 bands, k·p interpolation between the k-points): 69 s on 4 vCPUs (AMD EPYC)."]}}